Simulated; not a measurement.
{"formula": "Na3ScSb2Te6", "space_group": "C2/m", "property": "spin–orbit splittings at the band edges", "method": {"name": "r²SCAN with spin–orbit coupling", "program": "dft", "known_error": "In our tests on 11 semiconductors with no atom heavier than tellurium, r²SCAN's split-off energies were typically 5% under the measured ones (in Carrier and Wei, arXiv:cond-mat/0403409), while its gaps are usually too narrow, and its spin splittings have had only one test against measurement (Sakano et al., arXiv:1205.3005)."}, "notes": ["The bands, and so the gap, were made self-consistent with spin–orbit coupling, with no atom moved.", "The crystal has an inversion, which with time reversal keeps every level twofold, so no band's spins are split.", "Coordinates of k are in the reciprocal axes of the conventional cell.", "The remaining notes are on the crystal's structure and ground state.", "The gap in r²SCAN+rVV10 is typically 20 to 30% too narrow, by our tests."], "values": {"r²SCAN_gap_without_the_coupling_eV": 1.3, "r²SCAN_gap_with_the_coupling_eV": 1.2, "valence_top_at": "zone-boundary point k = (0, 1, 0)", "conduction_bottom_at": "near k = (0.16, 0.47, −0.15)", "valence_spin_splitting_meV": 0, "valence_spin_splitting_coefficient_α_eV_Å": 0, "conduction_spin_splitting_meV": 0, "conduction_spin_splitting_coefficient_α_eV_Å": 0}, "structure": {"cell": {"a": 7.519, "b": 13.026, "c": 7.829, "beta": 108.68}, "sites": [["Na", "2a", 0, 0, 0], ["Na", "4g", 0, 0.3248, 0], ["Sc", "2d", 0, 0.5, 0.5], ["Sb", "4h", 0, 0.1654, 0.5], ["Te", "4i", 0.2545, 0, 0.7308], ["Te", "8j", 0.2368, 0.3387, 0.7276]], "relaxed_in": "r²SCAN+rVV10", "starting_structure": "a calculated one from the Alexandria database"}, "ground_state": {"method": "r²SCAN+rVV10", "program": "dft", "energy_above_hull_meV_per_atom": 0, "magnetic_order": "none"}, "notes_on_the_results": {"notes": ["Without the coupling, neither edge is a threefold level that lies clear of the other bands, so no split-off energy is given."]}, "run_times": {"this_property": ["r²SCAN single point, 2 runs (12 atoms): 12 s (3×3×3 k-mesh) and 38 s (108 k-points) on 4 vCPUs (Intel Xeon).", "r²SCAN single point with band energies, 2 runs (12 atoms, 3×3×3 k-mesh): 6 s (bands at 70 k-points) and 20 s (bands at 49 k-points) on 16 vCPUs.", "r²SCAN single point with band energies (12 atoms, 3×3×3 k-mesh, bands at 15 k-points): 22 s on 4 vCPUs (Intel Xeon).", "r²SCAN+SOC single point with band energies (12 atoms, 3×3×3 k-mesh, with a search for the band edges over many further k-points): 21 s on 16 vCPUs (AMD EPYC).", "Together these used 17 vCPU-minutes."]}}